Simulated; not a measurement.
{"formula": "Ba3V4(PO4)6", "space_group": "P2_1", "property": "electric field gradients and quadrupole couplings", "method": {"name": "r²SCAN+U (U = 1 eV on V)", "program": "dft", "known_error": "In our tests on 74 crystals, none a known magnet or with a U, 83 quadrupole couplings lay typically 10% from the measured ones, but small ones can be far off, and in four salts with nearly degenerate d orbitals Fe's Mössbauer splittings were mostly 1.6 to 3 times too large."}, "notes": ["The gradients are for atoms at rest. Vzz is the tensor's principal value of largest size. A coupling is the size of eQVzz/h, for the isotope's tabulated quadrupole moment Q (Stone, IAEA, INDC(NDS)-0833, 2021). A site's number counts its element's sites in the structure's order.", "The gradients are those of the magnetic state, whose order, uneven filling of the orbitals or slight distortion can give a site a gradient or an asymmetry that the structure's symmetry forbids. Where it makes a site's atoms differ, the largest is given. An NQR line leaves out the hyperfine field of that order, which would split it.", "The remaining notes are on the crystal's structure and ground state.", "In our tests on oxides, the gap in r²SCAN with a U missed measured ones by 0.5 eV on average, and was about as often too wide as too narrow.", "r²SCAN+U can choose the wrong magnetic order, or give one to a crystal that really has none."], "caution": "Some of these results are doubtful; see the notes after them.", "values": {"sites": {"Ba1": {"Vzz_1e21_V_per_m2": -4.71, "asymmetry": 0.9, "isotope": "137Ba", "quadrupole_coupling_size_MHz": 26.8, "highest_NQR_line_MHz": 15.1}, "Ba2": {"Vzz_1e21_V_per_m2": 9.2, "asymmetry": 0.13, "isotope": "137Ba", "quadrupole_coupling_size_MHz": 52.5, "highest_NQR_line_MHz": 26.3}, "Ba3": {"Vzz_1e21_V_per_m2": -2.35, "asymmetry": 0.8, "isotope": "137Ba", "quadrupole_coupling_size_MHz": 13.4, "highest_NQR_line_MHz": 7.38}, "V1": {"Vzz_1e21_V_per_m2": -8.12, "asymmetry": 0.39, "Vzz_axis": "towards a neighbouring O", "isotope": "51V", "quadrupole_coupling_size_MHz": 10.2, "highest_NQR_line_MHz": 2.15}, "V2": {"Vzz_1e21_V_per_m2": -7.78, "asymmetry": 0.07, "Vzz_axis": "towards a neighbouring O", "isotope": "51V", "quadrupole_coupling_size_MHz": 9.78, "highest_NQR_line_MHz": 2.1}, "V3": {"Vzz_1e21_V_per_m2": -7.51, "asymmetry": 0.41, "Vzz_axis": "at 82° to its shortest bond (to O)", "isotope": "51V", "quadrupole_coupling_size_MHz": 9.45, "highest_NQR_line_MHz": 1.99}, "V4": {"Vzz_1e21_V_per_m2": 6.95, "asymmetry": 0.84, "Vzz_axis": "at 46° to its shortest bond (to O)", "isotope": "51V", "quadrupole_coupling_size_MHz": 8.73, "highest_NQR_line_MHz": 1.73}, "P1": {"Vzz_1e21_V_per_m2": 0.81, "asymmetry": 0.63}, "P2": {"Vzz_1e21_V_per_m2": 1.11, "asymmetry": 0.82}, "P3": {"Vzz_1e21_V_per_m2": -2.32, "asymmetry": 0.58}, "P4": {"Vzz_1e21_V_per_m2": -0.69, "asymmetry": 0.99}, "P5": {"Vzz_1e21_V_per_m2": 1.03, "asymmetry": 0.76}, "P6": {"Vzz_1e21_V_per_m2": -0.83, "asymmetry": 0.37}, "O1": {"Vzz_1e21_V_per_m2": 9.45, "asymmetry": 0.18, "isotope": "17O", "quadrupole_coupling_size_MHz": 5.85, "highest_NQR_line_MHz": 1.74}, "O2": {"Vzz_1e21_V_per_m2": 8.27, "asymmetry": 0.46, "isotope": "17O", "quadrupole_coupling_size_MHz": 5.12, "highest_NQR_line_MHz": 1.48}, "O3": {"Vzz_1e21_V_per_m2": 10.1, "asymmetry": 0.23, "isotope": "17O", "quadrupole_coupling_size_MHz": 6.28, "highest_NQR_line_MHz": 1.87}, "O4": {"Vzz_1e21_V_per_m2": 9.66, "asymmetry": 0.19, "isotope": "17O", "quadrupole_coupling_size_MHz": 5.98, "highest_NQR_line_MHz": 1.78}, "O5": {"Vzz_1e21_V_per_m2": 9.1, "asymmetry": 0.45, "isotope": "17O", "quadrupole_coupling_size_MHz": 5.63, "highest_NQR_line_MHz": 1.63}, "O6": {"Vzz_1e21_V_per_m2": 9.74, "asymmetry": 0.39, "isotope": "17O", "quadrupole_coupling_size_MHz": 6.03, "highest_NQR_line_MHz": 1.76}, "O7": {"Vzz_1e21_V_per_m2": 9.48, "asymmetry": 0.36, "isotope": "17O", "quadrupole_coupling_size_MHz": 5.87, "highest_NQR_line_MHz": 1.72}, "O8": {"Vzz_1e21_V_per_m2": 8.9, "asymmetry": 0.27, "isotope": "17O", "quadrupole_coupling_size_MHz": 5.51, "highest_NQR_line_MHz": 1.63}, "O9": {"Vzz_1e21_V_per_m2": 9.29, "asymmetry": 0.19, "isotope": "17O", "quadrupole_coupling_size_MHz": 5.75, "highest_NQR_line_MHz": 1.71}, "O10": {"Vzz_1e21_V_per_m2": 9.73, "asymmetry": 0.25, "isotope": "17O", "quadrupole_coupling_size_MHz": 6.03, "highest_NQR_line_MHz": 1.79}, "O11": {"Vzz_1e21_V_per_m2": 8.98, "asymmetry": 0.35, "isotope": "17O", "quadrupole_coupling_size_MHz": 5.56, "highest_NQR_line_MHz": 1.63}, "O12": {"Vzz_1e21_V_per_m2": 8.6, "asymmetry": 0.37, "isotope": "17O", "quadrupole_coupling_size_MHz": 5.33, "highest_NQR_line_MHz": 1.56}, "O13": {"Vzz_1e21_V_per_m2": 9.09, "asymmetry": 0.33, "isotope": "17O", "quadrupole_coupling_size_MHz": 5.63, "highest_NQR_line_MHz": 1.65}, "O14": {"Vzz_1e21_V_per_m2": 8.52, "asymmetry": 0.16, "isotope": "17O", "quadrupole_coupling_size_MHz": 5.27, "highest_NQR_line_MHz": 1.57}, "O15": {"Vzz_1e21_V_per_m2": 9.7, "asymmetry": 0.09, "isotope": "17O", "quadrupole_coupling_size_MHz": 6.0, "highest_NQR_line_MHz": 1.8}, "O16": {"Vzz_1e21_V_per_m2": 8.28, "asymmetry": 0.25, "isotope": "17O", "quadrupole_coupling_size_MHz": 5.13, "highest_NQR_line_MHz": 1.52}, "O17": {"Vzz_1e21_V_per_m2": 8.23, "asymmetry": 0.24, "isotope": "17O", "quadrupole_coupling_size_MHz": 5.1, "highest_NQR_line_MHz": 1.51}, "O18": {"Vzz_1e21_V_per_m2": 9.55, "asymmetry": 0.34, "isotope": "17O", "quadrupole_coupling_size_MHz": 5.91, "highest_NQR_line_MHz": 1.74}, "O19": {"Vzz_1e21_V_per_m2": 9.42, "asymmetry": 0.22, "isotope": "17O", "quadrupole_coupling_size_MHz": 5.83, "highest_NQR_line_MHz": 1.73}, "O20": {"Vzz_1e21_V_per_m2": 8.16, "asymmetry": 0.28, "isotope": "17O", "quadrupole_coupling_size_MHz": 5.05, "highest_NQR_line_MHz": 1.49}, "O21": {"Vzz_1e21_V_per_m2": 9.68, "asymmetry": 0.13, "isotope": "17O", "quadrupole_coupling_size_MHz": 5.99, "highest_NQR_line_MHz": 1.79}, "O22": {"Vzz_1e21_V_per_m2": 9.37, "asymmetry": 0.05, "isotope": "17O", "quadrupole_coupling_size_MHz": 5.8, "highest_NQR_line_MHz": 1.74}, "O23": {"Vzz_1e21_V_per_m2": 9.51, "asymmetry": 0.18, "isotope": "17O", "quadrupole_coupling_size_MHz": 5.89, "highest_NQR_line_MHz": 1.75}, "O24": {"Vzz_1e21_V_per_m2": 9.65, "asymmetry": 0.24, "isotope": "17O", "quadrupole_coupling_size_MHz": 5.98, "highest_NQR_line_MHz": 1.77}}}, "structure": {"cell": {"a": 9.888, "b": 9.925, "c": 9.967, "beta": 90.09}, "sites": [["Ba", "2a", 0.0717, 0, 0.1962], ["Ba", "2a", 0.2925, 0.2418, 0.9542], ["Ba", "2a", 0.4303, 0.8676, 0.6648], ["V", "2a", 0.0808, 0.8507, 0.8328], ["V", "2a", 0.1467, 0.2964, 0.5995], ["V", "2a", 0.3564, 0.5929, 0.1041], ["V", "2a", 0.4092, 0.0261, 0.3363], ["P", "2a", 0.0392, 0.6622, 0.1162], ["P", "2a", 0.1256, 0.9824, 0.5234], ["P", "2a", 0.2312, 0.3144, 0.2912], ["P", "2a", 0.2763, 0.5676, 0.7897], ["P", "2a", 0.3698, 0.9042, 0.0202], ["P", "2a", 0.4576, 0.2141, 0.6274], ["O", "2a", 0.0131, 0.5109, 0.0996], ["O", "2a", -0.0043, 0.7263, 0.9803], ["O", "2a", 0.0113, 0.9023, 0.4571], ["O", "2a", 0.0481, 0.2342, 0.7791], ["O", "2a", 0.0917, 0.1323, 0.5104], ["O", "2a", 0.0808, 0.2932, 0.261], ["O", "2a", 0.1597, 0.9421, 0.6673], ["O", "2a", 0.1892, 0.6889, 0.1443], ["O", "2a", 0.1991, 0.7011, 0.7803], ["O", "2a", 0.1978, 0.4609, 0.7124], ["O", "2a", 0.23, 0.9257, 0.9541], ["O", "2a", 0.2575, 0.3554, 0.4353], ["O", "2a", 0.2521, 0.9523, 0.4367], ["O", "2a", 0.2827, 0.5152, 0.9361], ["O", "2a", 0.3012, 0.411, 0.1922], ["O", "2a", 0.2984, 0.1757, 0.2563], ["O", "2a", 0.3112, 0.2137, 0.6827], ["O", "2a", 0.3515, 0.9353, 0.1686], ["O", "2a", 0.4188, 0.5958, 0.7378], ["O", "2a", 0.4282, 0.7622, 0.0009], ["O", "2a", 0.4558, 0.6429, 0.2668], ["O", "2a", 0.463, 1.0061, 0.9491], ["O", "2a", 0.4662, 0.1317, 0.4986], ["O", "2a", 0.4969, 0.8575, 0.4032]], "relaxed_in": "r²SCAN+U (U = 1 eV on V)", "starting_structure": "a calculated one from the Materials Project"}, "ground_state": {"method": "r²SCAN+U", "program": "dft", "energy_above_hull_meV_per_atom": 0, "magnetic_order": "ferromagnetic", "kind_of_order_is_decided_in_this_method": false}, "notes_on_the_results": {"notes": ["By Löwdin's projections, V1's d orbitals hold 3.16 electrons, and dxy + dx²−y² − (dxz + dyz)/2 − dz² is −0.69, with z along the axis of Vzz; V2's d orbitals hold 3.14 electrons, and dxy + dx²−y² − (dxz + dyz)/2 − dz² is −0.70, with z along the axis of Vzz; V3's d orbitals hold 3.15 electrons, and dxy + dx²−y² − (dxz + dyz)/2 − dz² is −0.66, with z along the axis of Vzz. These counts move charge from anions to cations, so they compare only between sites with like neighbours, and to about 0.03 electron. A positive imbalance makes Vzz more positive, but uneven p orbitals, which aren't counted, often outweigh it.", "Where the asymmetry is near 1, Vzz's sign and axis say little.", "The remaining notes are on the crystal's structure and ground state.", "The magnetic order is undecided, since the lowest states are too close to rank with confidence.", "The gap depends on the order: in r²SCAN+U and on the same k-points, another state, with opposed spins and no net moment, has a gap that is 0.10 eV wider.", "The electrons with a U may settle in several states, and this is the lowest that a search found in this cell."]}, "run_times": {"this_property": ["r²SCAN+U single point with electric field gradients (74 atoms, 48 k-points, spin-polarised): 12 min on 16 vCPUs (AMD EPYC).", "r²SCAN+U single point (74 atoms, 48 k-points, spin-polarised): 12 min on 16 vCPUs (AMD EPYC).", "Together these used 6.6 vCPU-hours."]}}